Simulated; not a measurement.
{"formula": "C8H15N3S", "space_group": "P-1", "property": "effective masses", "method": {"name": "r²SCAN+rVV10 without spin–orbit coupling or phonons, as the bare bands' conductivity masses, averaged over each edge's carriers at 300 K", "program": "The DFT code and BoltzTraP2 26.3.1", "known_error": "We have no test on crystals of molecules, whose masses depend strongly on the functional, and whose real carriers often hop as small polarons."}, "notes": ["A carrier's mass is the harmonic mean over directions.", "The distance to the next band is the least at one k-point, among the states within 0.1 eV of the edge.", "Values are capped at 50 mₑ. A heavier mass is only rough, and the interpolation's noise can make it far too light.", "Coordinates of k are in the reciprocal axes of the conventional cell.", "The remaining notes are on the crystal's structure and ground state.", "In a crystal of molecules, the gap in r²SCAN+rVV10 was typically 35 to 45% narrower than by G₀W₀ in our tests."], "values": {"electron_mass_mₑ": 1.8, "electron_masses_by_direction_mₑ": {"at 5° from b": 0.76, "at 5° from the normal to the bc plane": 2.7, "normal to the ab plane": "over 50"}, "electron_density_of_states_mass_mₑ": 3.0, "effective_density_of_conduction_states_at_300_K_per_cm3": 1.3e+20, "conduction_bottom_at": "zone-boundary point k = (0.5, 0.5, 0)", "distance_to_the_next_conduction_band_eV": 0.31, "hole_mass_mₑ": 2.6, "hole_masses_by_direction_mₑ": {"at 17° from the normal to the ac plane": 1.1, "at 16° from a": 5.0, "normal to the ab plane": "over 50"}, "hole_density_of_states_mass_mₑ": 4.4, "effective_density_of_valence_states_at_300_K_per_cm3": 2.3e+20, "valence_top_at": "zone-boundary point k = (0, 0, 0.5)", "distance_to_the_next_valence_band_eV": 0.07}, "structure": {"cell": {"a": 5.858, "b": 7.961, "c": 10.659, "alpha": 82.79, "beta": 88.25, "gamma": 69.46}, "sites": [["C", "2i", 0.036, 0.3728, 0.2632], ["C", "2i", 0.0648, 0.7324, 0.9326], ["C", "2i", 0.1085, 0.7206, 0.4107], ["C", "2i", 0.1645, 0.6503, 0.8105], ["C", "2i", 0.1555, 0.0943, 0.0928], ["C", "2i", 0.2654, 0.2113, 0.2834], ["C", "2i", 0.3569, 0.1282, 0.161], ["C", "2i", 0.386, 0.4785, 0.8356], ["H", "2i", 0.0148, 0.6332, 0.9978], ["H", "2i", 0.1014, -0.0091, 0.1509], ["H", "2i", 0.1654, 0.0413, 0.5753], ["H", "2i", 0.2106, 0.7575, 0.9799], ["H", "2i", 0.2189, 0.7524, 0.7502], ["H", "2i", 0.2448, 0.2063, 0.6414], ["H", "2i", 0.2231, 0.0412, 0.0038], ["H", "2i", 0.2247, 0.1089, 0.3502], ["H", "2i", 0.3277, 0.4613, 0.4001], ["H", "2i", 0.3408, 0.3768, 0.9], ["H", "2i", 0.4105, 0.2415, 0.3268], ["H", "2i", 0.4251, 0.2198, 0.0986], ["H", "2i", 0.4519, 0.4191, 0.7489], ["H", "2i", 0.5115, 0.0024, 0.1836], ["H", "2i", 0.533, 0.5068, 0.8791], ["N", "2i", 0.011, 0.4744, 0.6949], ["N", "2i", 0.1163, 0.161, 0.6122], ["N", "2i", 0.1608, 0.5555, 0.374], ["S", "2i", 0.3297, 0.7728, 0.4788]], "relaxed_in": "r²SCAN+rVV10", "starting_structure": "a measured one from the Crystallography Open Database"}, "ground_state": {"method": "r²SCAN+rVV10", "program": "dft", "energy_above_hull_meV_per_atom": 135, "magnetic_order": "none"}, "notes_on_the_results": {"notes": ["Electrons, whose edge lies at the zone-boundary point k = (0.5, 0.5, 0): 0.76 mₑ at 5° from b, 2.68 at 5° from the normal to the bc plane and 330 normal to the ab plane, with a harmonic mean of 1.78. Their density-of-states mass, with all bands and valleys, is 2.97 mₑ. At the edge's own wavevector, the next band lies 0.39 eV higher. Among the states within 0.1 eV of the edge, that vertical distance falls to about 0.31 eV.", "Holes, whose edge lies at the zone-boundary point k = (0, 0, 0.5): 1.07 mₑ at 17° from the normal to the ac plane, 4.95 at 16° from a and 330 normal to the ab plane, with a harmonic mean of 2.63. Their density-of-states mass, with all bands and valleys, is 4.43 mₑ. At the edge's own wavevector, the next band lies 0.33 eV lower. Among the states within 0.1 eV of the edge, that vertical distance falls to about 0.07 eV.", "The remaining notes are on the crystal's structure and ground state.", "Its volume ends 6% smaller than in the measured structure from which it began. The calculation leaves out thermal and zero-point expansion."]}, "run_times": {"this_property": ["r²SCAN+rVV10 single point with band energies, 5 runs (54 atoms, 24 k-points): from 19 s (bands at 62 k-points) to 55 s (bands at 320 k-points) on 16 vCPUs (Intel Xeon), summing to 3.2 min.", "BoltzTraP2, band interpolation and Boltzmann transport (54 atoms, 5 bands, 594 irreducible k-points): 5 s on 4 vCPUs (Intel Xeon).", "Together these used 51 vCPU-minutes."]}}